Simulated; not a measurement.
{"formula": "KCuUSe4", "space_group": "P2_1/m", "property": "Bader charges", "method": {"name": "r²SCAN+rVV10, with Bader's analysis of the density", "program": "our DFT code", "known_error": "In our tests on over 100 crystals, our DFT code's and VASP's mean charges of an element differed by 0.01 e in the median, and by about 0.3 e at most, in perchlorates, where our DFT code's match a calculation with all the electrons."}, "notes": ["Sites are numbered by element in the order of the structure's list, and are given only where an element's atoms differ by 0.05 e or more.", "A Bader charge is not an oxidation state: in a salt it's usually smaller, and in an alloy it also counts how the atoms share the space.", "Our own script averages the atoms' charges, and gives any maximum of the density on a bond between two like atoms of a non-metal or metalloid to those atoms.", "Electrons between the atoms, as in an electride, count as an atom's unless the density has a maximum there.", "The values leave out spin–orbit coupling.", "The remaining notes are on the crystal's structure and ground state.", "A partly filled 5f shell has several states in r²SCAN, and a calculation can end in one that is up to 0.1 eV per atom above the lowest, with another gap and another ranking of the magnetic orders.", "The ground state's moments on uranium are the spins alone, without the orbital moments that spin–orbit coupling brings. The real moments on uranium, and their order, may be quite different, or they may vanish.", "r²SCAN puts the filled 5f levels of uranium too high and the empty ones too low, which can close a gap.", "r²SCAN+rVV10 can give a metal moments that are too large, or that the real one lacks, and can choose the wrong order."], "caution": "The crystal's structure or ground state is in some doubt; see the notes after the results.", "structure": {"cell": {"a": 7.055, "b": 5.692, "c": 9.108, "beta": 107.8}, "sites": [["K", "2e", 0.2431, 0.25, 0.0548], ["Cu", "2e", 0.7463, 0.25, 0.6815], ["U", "2e", 0.2772, 0.25, 0.5629], ["Se", "2e", 0.549, 0.25, 0.8466], ["Se", "2e", 0.5747, 0.25, 0.4127], ["Se", "4f", 0.0192, 0.5125, 0.7116]], "relaxed_in": "r²SCAN+rVV10", "starting_structure": "a calculated one from the Alexandria database"}, "values": {"mean_charges_e": {"K": 0.81, "Cu": 0.36, "U": 1.96, "Se": -0.78}, "charges_of_unlike_sites_e": {"Se1": -0.9, "Se2": -0.89, "Se3": -0.67}, "mean_basin_volumes_Å3": {"K": 20.8, "Cu": 13.6, "U": 19.7, "Se": 30.0}}, "ground_state": {"method": "r²SCAN+rVV10", "program": "our DFT code", "energy_above_hull_meV_per_atom": 43, "magnetic_order": "antiferromagnetic"}, "notes_on_the_results": {"notes": ["The remaining notes are on the crystal's structure and ground state.", "In its magnetic order, a distortion strains the crystal by up to 0.6% and shifts atoms by up to 0.04 Å, which is averaged out in the structure that is given.", "Spin–orbit coupling takes the ground state's density of states at the Fermi level from 0.20 to 0.25 per eV per atom."]}, "run_times": {"this_property": ["Our DFT code, r²SCAN+rVV10 single point with Bader charges (28 atoms, 144 k-points, spin-polarised): 9.9 min on 16 vCPUs (Intel Xeon)."]}}